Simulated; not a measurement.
{"formula": "LaNb8O14", "space_group": "Pbam", "property": "electric field gradients and quadrupole couplings", "method": {"name": "r²SCAN", "program": "dft", "known_error": "In our tests on 74 crystals, 83 quadrupole couplings of various elements lay typically 10% from the measured ones, and within 25% four times in five, though small ones can be far off."}, "notes": ["The gradients are for atoms at rest. Vzz is the tensor's principal value of largest size. A coupling is the size of eQVzz/h, for the isotope's tabulated quadrupole moment Q (Stone, IAEA, INDC(NDS)-0833, 2021). A site's number counts its element's sites in the structure's order."], "caution": "Some of these results are doubtful; see the notes after them.", "values": {"sites": {"La": {"Vzz_1e21_V_per_m2": -14.4, "asymmetry": 0.27, "isotope": "139La", "quadrupole_coupling_size_MHz": 71.8, "highest_NQR_line_MHz": 15.3}, "Nb1": {"Vzz_1e21_V_per_m2": -10.3, "asymmetry": 0.11, "Vzz_axis": "towards a neighbouring O", "isotope": "93Nb", "quadrupole_coupling_size_MHz": 79.4, "highest_NQR_line_MHz": 13.2}, "Nb2": {"Vzz_1e21_V_per_m2": 9.33, "asymmetry": 0.92, "Vzz_axis": "at 79° to its shortest bond (to O)", "isotope": "93Nb", "quadrupole_coupling_size_MHz": 72.2, "highest_NQR_line_MHz": 11.2}, "Nb3": {"Vzz_1e21_V_per_m2": -10.3, "asymmetry": 0.44, "Vzz_axis": "towards a neighbouring O", "isotope": "93Nb", "quadrupole_coupling_size_MHz": 79.7, "highest_NQR_line_MHz": 13.1}, "O1": {"Vzz_1e21_V_per_m2": 3.22, "asymmetry": 0.34, "isotope": "17O", "quadrupole_coupling_size_MHz": 1.99, "highest_NQR_line_MHz": 0.586}, "O2": {"Vzz_1e21_V_per_m2": -1.99, "asymmetry": 0.31, "isotope": "17O", "quadrupole_coupling_size_MHz": 1.23, "highest_NQR_line_MHz": 0.363}, "O3": {"Vzz_1e21_V_per_m2": 1.16, "asymmetry": 0.95, "isotope": "17O", "quadrupole_coupling_size_MHz": 0.716, "highest_NQR_line_MHz": 0.191}, "O4": {"Vzz_1e21_V_per_m2": -3.89, "asymmetry": 0.01, "isotope": "17O", "quadrupole_coupling_size_MHz": 2.41, "highest_NQR_line_MHz": 0.723}, "O5": {"Vzz_1e21_V_per_m2": -1.98, "asymmetry": 0.48, "isotope": "17O", "quadrupole_coupling_size_MHz": 1.23, "highest_NQR_line_MHz": 0.353}, "O6": {"Vzz_1e21_V_per_m2": -1.21, "asymmetry": 0.77, "isotope": "17O", "quadrupole_coupling_size_MHz": 0.747, "highest_NQR_line_MHz": 0.205}}}, "structure": {"cell": {"a": 9.158, "b": 10.304, "c": 5.978}, "sites": [["La", "2a", 0, 0, 0], ["Nb", "4g", 0.1199, 0.3359, 0], ["Nb", "4h", 0.1149, 0.8355, 0.5], ["Nb", "8i", 0.1258, 0.5765, 0.2307], ["O", "2b", 0, 0, 0.5], ["O", "2d", 0, 0.5, 0.5], ["O", "4g", 0.2286, 0.147, 0], ["O", "4h", 0.2339, 0.6804, 0.5], ["O", "8i", 0.0042, 0.7537, 0.2446], ["O", "8i", 0.2334, 0.9168, 0.2408]], "relaxed_in": "r²SCAN", "starting_structure": "a calculated one from the Materials Project"}, "ground_state": {"method": "r²SCAN", "program": "dft", "energy_above_hull_meV_per_atom": 14, "magnetic_order": "none"}, "notes_on_the_results": {"notes": ["By Löwdin's projections, Nb1's d orbitals hold 3.66 electrons, and dxy + dx²−y² − (dxz + dyz)/2 − dz² is −0.52, with z along the axis of Vzz; Nb2's d orbitals hold 3.14 electrons, and dxy + dx²−y² − (dxz + dyz)/2 − dz² is −0.01, with z along the axis of Vzz; Nb3's d orbitals hold 3.66 electrons, and dxy + dx²−y² − (dxz + dyz)/2 − dz² is −0.64, with z along the axis of Vzz. These counts move charge from anions to cations, so they compare only between sites with like neighbours, and to about 0.03 electron. A positive imbalance makes Vzz more positive, but uneven p orbitals, which aren't counted, often outweigh it.", "At La, O1, O2, O3, O4, O5 and O6, a coarser mesh of k-points may change the gradient by up to a quarter, or by 0.04 × 10²¹ V/m² where it is small.", "Where the asymmetry is near 1, Vzz's sign and axis say little.", "The remaining notes are on the crystal's structure and ground state.", "The ground state's Fermi level lies about 0.4 eV above a gap of about 0.5 eV, with 2 electrons between them for every 46 atoms."]}, "run_times": {"this_property": ["r²SCAN single point with electric field gradients, 2 runs (46 atoms): 30 s (90 k-points) and 48 s (200 k-points) on 16 vCPUs (AMD EPYC).", "r²SCAN single point (46 atoms, 168 k-points): 59 s on 16 vCPUs (AMD EPYC).", "Together these used 37 vCPU-minutes."]}}